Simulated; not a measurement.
{"formula": "CsH", "space_group": "Fm-3m", "property": "relaxed structure and ground state", "method": {"name": "SCAN", "program": "VASP 6.6.1", "in_general": "The crystal is relaxed with density functional theory in VASP, a plane-wave PAW code, using SCAN, a meta-GGA functional, with spin. DFT starts from a learned potential's guess (PET-MAD or PET-OMat) where that lies near the starting structure, and from the starting structure too where the guess goes far. A few collinear magnetic orders are tried wherever a moment survives, and the relaxation keeps the starting symmetry unless such an order lowers it. All this is at 0 K, for perfectly ordered crystals, without zero-point energy, spin–orbit coupling, a Hubbard U or long-range dispersion forces. VASP gives the energies, forces and stresses, and our own optimiser moves the atoms and the cell, with the stress corrected for the finite cutoff."}, "values": {"volume_Å3_per_atom": 32.02, "density_g_per_cm3": 3.47, "formation_energy_eV_per_atom": -0.268, "band_gap_eV": 2.64, "least_direct_gap_eV": 2.64, "magnetic_order": "none"}, "structure": {"cell": {"a": 6.351}, "sites": [["Cs", "4a", 0, 0, 0], ["H", "4b", 0.5, 0.5, 0.5]], "relaxed_in": "SCAN", "starting_structure": "a measured one from the Crystallography Open Database", "before_relaxation": {"space_group": "Fm-3m", "cell": {"a": 6.376}, "sites": [["Cs", "4a", 0, 0, 0], ["H", "4b", 0.5, 0.5, 0.5]]}}, "measured": ["Measured at an unlisted temperature: a = 6.376 Å (Wyckoff, Crystal Structures, volume 1, 1963; COD 9008622). The relaxed volume is 1.2% smaller."], "notes_on_the_results": {"notes": ["Relaxed CsH: space group Fm-3m, 2 atoms in the primitive cell, 32.02 Å³ per atom, 3.47 g/cm³", "Neighbours: Cs has 6 H at 3.18 Å [CsH₆ octahedron]. H has 6 Cs at 3.18 Å.", "Formation energy: −0.268 eV per atom, from bcc Cs (space group Im-3m) and H₂ molecules.", "Magnetism: no moments survive from a start with parallel spins.", "Band gap (SCAN): 2.64 eV, direct, at L."]}, "run_times": {"this_calculation": ["VASP, SCAN single point, 2 runs (2 atoms): 16 s (7×7×7 k-mesh) and 19 s (4×4×4 k-mesh, spin-polarised, light settings) on 4 vCPUs.", "The learned potential PET-OMat, finite-difference Hessian to precondition DFT's relaxation (2 atoms): 9 s on 4 vCPUs (AMD EPYC).", "VASP, SCAN relaxation (2 atoms, 4×4×4 k-mesh, 3 steps): 46 s on 4 vCPUs (Intel Xeon).", "VASP, SCAN single point with band energies (2 atoms, 5×5×5 k-mesh, bands at 73 k-points): 59 s on 4 vCPUs (Intel Xeon).", "Together these used 9.9 vCPU-minutes."]}}